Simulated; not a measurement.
{"property": "XPS core-level shifts at a defect", "host": "α-Al₂O₃", "formula": "Al2O3", "space_group": "R-3c", "defect": "C on a site of Al next to La on a site of Al", "symbol": "C_Al–La_Al(-1)", "charge": -1, "series": ["Core-level shifts of C in α-Al₂O₃", "Core-level shifts of the host's atoms around a guest on a site of Al next to La on a site of Al in α-Al₂O₃"], "method": "Every value is calculated by DFT, and not measured, in the plane-wave PAW program VASP 6.6.1. The cell has 190 sites, on a lattice from r²SCAN in our DFT code, with one mean-value k-point, a cutoff of 410 eV and the PAW files Al_GW, C, La and O. The start is the lowest state of this charge in an earlier search of many sites, shapes and spins, in r²SCAN and HSE06. Its relaxation is in the meta-GGA r²SCAN, as a closed shell. That state's bonds, charges and core levels are used to choose at most three atoms, within 5.5 Å of the defect. On that structure, r²SCAN, the screened hybrid HSE06 and the GGA PBEsol give each one's binding energy as the difference of two total energies (ΔSCF), without and with a whole core hole. Its electron leaves the cell, the valence electrons relax, and the atoms and the other core electrons are held. The hole has no spin, and there is no spin–orbit coupling. Such an energy holds a constant of the PAW file, so only its shift is given, from a reference in the same supercell. Our own code aligns each cell with the perfect one by its far atoms' core levels, and takes out the potential of a charged defect's images, as Kumagai and Oba's point charges (Phys. Rev. B 89, 195205) in the crystal's calculated static permittivity. Bader charges are from critic2, with the smooth valence density summed in the whole density's basins, so they can differ from all-electron ones. The warm-ups start from neutral atoms' density, which in a charged cell draws a harmless warning from VASP's mixer (BRMIX).", "definitions": "A positive shift is to a higher binding energy. It's that between two peaks of one sample, with one Fermi level, in the limit of few defects. A defect that moves the Fermi level also moves all the peaks together, which isn't counted. A charged defect's own potential is counted, with no screening by free carriers or by a nearby defect of the other sign. The initial-state part is from the Kohn–Sham core level in the ground state, and the screening part is the rest, which is negative where the electrons screen the hole better than at the reference. The final state is the one that an SCF with a closed shell reached, and there are no satellites, widths or intensities. Few atoms lie beside a dilute defect, so a shift doesn't show that its peak could be seen. A small v is a vacancy.", "lab_check": "This method missed its lab check, whose mark was a mean miss of 25%. On 36 shifts of a host's atom with one or two known bonds changed, r²SCAN's mean miss was 0.63 eV, or 56% of the measured shifts' mean size (59% in HSE06 and 52% in PBEsol). Of the 34 that were measured at 0.3 eV or more, it gave 33 the right sign and 1 almost no shift, but it gave the smaller shift of Si–H in silicon the wrong sign. All are lines of O, C, Si, Ge or As, so no metal's line was checked, and none was measured at a lone defect in a bulk crystal. They are of the same bond at a surface, at an interface or in a film, where its strain, screening and charge differ. Our shift was too large in 13 of the 14 where our defect was charged (mostly O–H), and too small in 15 of the 22 where it was neutral. On 6 shifts between two forms of a guest, mostly in heavily doped or implanted samples, r²SCAN's mean miss was 2.55 eV (89%), with every sign right. Most of that miss is from two shifts in SiO₂ between forms of opposite charge, which it made about 2.5 times too large.", "known_error": "In our tests in r²SCAN, a cell about twice as large moved 35 shifts at 16 charged defects by a mean 0.02 eV (1.5% of their mean size) and at most 0.08, and 12 shifts at 6 neutral ones by a mean 0.04 eV (6%) and at most 0.15, at a deep defect in silicon. A cutoff of 600 eV with harder PAW files for the light elements moved 20 shifts by a mean 0.01 eV (0.7%). Like atoms' core levels in the perfect cells differ by up to 0.04 eV, and mostly by under 0.01, so a shift of under 0.1 eV means little. Searching 61 defects again, with three times the random moves, found a lower state at 7 of their 183 stable charges (4%).", "notes": ["La's own line isn't given, as charge that falls into its 4f shell splits that line."], "lines": [{"line": "C 1s", "atom": "C1", "which": "the defect's own C", "neighbours_in_r²SCAN": "2 O at 1.36 to 1.38 Å and 1 La at 2.93 Å", "Bader_charge_in_r²SCAN_e": 1.16, "against": "the line of C_Al(+1) in the same crystal", "note": "With the hole in the reference the lowest empty level lies only 0.16 eV in r²SCAN and 0.14 eV in PBEsol above the highest filled one, at this k-point. So some charge may have fallen towards that hole, or another final state may lie close by, and this shift is less sure.", "shift_eV": {"r²SCAN": -5.08, "HSE06": -4.95, "PBEsol": -4.74}, "agreement_between_methods": "The three methods agree on the sign. They span 0.34 eV, or 7% of their mean size.", "parts_in_r²SCAN_eV": {"initial_state": -5.05, "screening": -0.03}, "alignment_and_images_included_in_r²SCAN_eV": -0.51, "reference_sites_in_r²SCAN": [{"neighbours": "3 O at 1.30 Å", "Bader_charge_e": 2.31}]}, {"line": "O 1s", "atom": "O4", "which": "the O whose bonds the defect changes most, or one of several such, which is on or near a site of its own, 1.4 Å from the nearest part of the defect", "neighbours_in_r²SCAN": "1 C at 1.38 Å, 2 Al at 1.95 Å and 1 La at 2.20 Å", "Bader_charge_in_r²SCAN_e": -1.45, "against": "the line of O in the perfect crystal", "shift_eV": {"r²SCAN": 0.72, "HSE06": 0.82, "PBEsol": 0.71}, "agreement_between_methods": "The three methods agree on the sign. They span 0.11 eV, or 15% of their mean size.", "parts_in_r²SCAN_eV": {"initial_state": 0.98, "screening": -0.26}, "alignment_and_images_included_in_r²SCAN_eV": -0.22, "reference_sites_in_r²SCAN": [{"neighbours": "4 Al at 1.86 to 1.97 Å", "Bader_charge_e": -1.67}]}, {"line": "O 1s", "atom": "O8", "which": "of the O at and around the defect, the one with the largest initial-state shift, which is on or near a site of its own, 2.5 Å from the nearest part of the defect", "neighbours_in_r²SCAN": "3 Al at 1.77 to 1.86 Å and 1 La at 3.01 Å", "Bader_charge_in_r²SCAN_e": -1.61, "against": "the line of O in the perfect crystal", "shift_eV": {"r²SCAN": -1.86, "HSE06": -1.84, "PBEsol": -1.8}, "agreement_between_methods": "The three methods agree on the sign. They span 0.06 eV, or 3% of their mean size.", "parts_in_r²SCAN_eV": {"initial_state": -1.72, "screening": -0.14}, "alignment_and_images_included_in_r²SCAN_eV": -0.21, "reference_sites_in_r²SCAN": [{"neighbours": "4 Al at 1.86 to 1.97 Å", "Bader_charge_e": -1.67}]}], "structure_in_r²SCAN": {"shape": "One C lies 0.66 Å from a 6-fold site of Al, with 2 O at 1.36 to 1.38 Å and 1 La at 2.93 Å. One La lies 0.68 Å from a 6-fold site of Al, with 10 O at 2.12 to 3.01 Å and 1 C at 2.93 Å. Those two atoms are 2.93 Å apart.", "largest_force_eV_per_Å": 0.03, "triplet_above_the_closed_shell_at_this_structure_and_k_point_eV": 1.32, "nearest_and_most_shifted_atoms": {"columns": "atom, x, y and z (Å from the defect's middle), Bader charge (e), and initial-state shift (eV; Al 2p, C 1s and O 1s) from its own site in the perfect crystal, or for one of the defect's own atoms from its reference", "rows": ["C1 0.238 -1.412 0.314 +1.16 -5.05", "La2 -0.238 1.412 -0.314 +2.08 –", "O3 0.719 -2.590 -0.153 -1.49 +1.56", "O4 1.024 -0.390 -0.167 -1.45 +0.98", "O5 -2.345 1.520 -0.107 -1.56 -0.86", "O6 0.703 3.375 -0.106 -1.59 -0.63", "O7 1.398 -1.159 2.165 -1.59 -0.99", "O8 -2.119 -0.934 -0.197 -1.61 -1.72", "O9 -1.027 0.269 -2.348 -1.62 -0.79", "O10 -0.982 -2.553 2.220 -1.64 -1.58", "O11 1.332 1.512 -2.333 -1.63 -0.64", "O12 -0.949 2.906 -2.326 -1.63 -0.77", "Al13 -0.258 -3.861 1.287 +2.51 -0.26", "Al14 2.273 0.102 1.243 +2.50 -0.13", "O15 -1.018 0.244 2.064 -1.63 -1.15", "Al16 2.345 -2.556 -1.053 +2.50 -0.22", "O17 -4.270 0.195 -0.152 -1.66 -1.13"]}, "references": {"C_Al(+1)": "One C lies 0.86 Å from a 6-fold site of Al, with 3 O at 1.30 Å."}, "primitive_cell_Å": ["-4.7596 0.0000 0.0000", "2.3798 -4.1219 0.0000", "-2.3798 1.3740 4.3321"], "supercell_matrix": [[-2, -3, -1], [0, 2, -1], [3, 0, -1]], "nearest_image_Å": 12.7}, "run_times": ["r²SCAN relaxation in VASP, with core levels and a triplet's single point, 2 runs (190 atoms): 694 to 761 s each on 16 vCPUs (AMD EPYC).", "r²SCAN relaxation of the perfect cell in VASP, with core levels and Bader charges (190 atoms): 284 s on 16 vCPUs (AMD EPYC).", "r²SCAN single point in VASP, and its Bader charges in critic2, 3 runs (190 atoms): 224 to 246 s each on 16 vCPUs (AMD EPYC, Intel Xeon).", "r²SCAN single points without a core hole and with each, in VASP, from a semilocal warm-up, 3 runs (190 atoms): 305 to 2,015 s each on 16 vCPUs (AMD EPYC).", "HSE06 single point without a core hole, in VASP, from a semilocal warm-up, 3 runs (190 atoms): 979 to 1,439 s each on 16 vCPUs (AMD EPYC).", "HSE06 single point with a core hole, in VASP, from a semilocal warm-up, 5 runs (190 atoms): 1,090 to 1,529 s each on 16 vCPUs (AMD EPYC).", "PBEsol single points without a core hole and with each, in VASP, from a semilocal warm-up, 3 runs (190 atoms): 150 to 374 s each on 16 vCPUs (AMD EPYC).", "PBEsol single point without a core hole, in VASP, from a semilocal warm-up (190 atoms): 63 s on 16 vCPUs (Intel Xeon)."]}